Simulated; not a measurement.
{"property": "hyperfine couplings of a paramagnetic defect, as ESR and ENDOR would see them", "host": "α-Al₂O₃", "formula": "Al2O3", "defect": "F on a site of O", "symbol": "F_O", "charge": 0, "spin_S": "1/2", "method": "Every coupling is calculated by DFT, and not measured, in the plane-wave PAW program VASP 6.6.1 (a patched build), with the tensors as in Szász, Hornos, Marsman and Gali (Phys. Rev. B 88, 075202). Each is under its method's name: the screened hybrid HSE06; DD-PBE0, an unscreened hybrid with a share of 1/ε∞ = 0.322 of exact exchange (with ε∞ from r²SCAN in our DFT code); the meta-GGA r²SCAN; or the GGA PBEsol. With less exact exchange a trapped carrier tends to spread further. The cell has 190 sites, on r²SCAN's lattice from our DFT code, with the Γ point alone, a cutoff of 400 eV and the PAW files Al_GW, F and O. The starting structure and the spin came from an earlier search over sites, shapes and spins, in r²SCAN and HSE06 in our DFT code. HSE06 relaxed it at that spin, aiming at forces under 0.05 eV/Å. Each method was then made self-consistent at that one structure and spin, from HSE06's orbitals. The contact term includes VASP's perturbative term for the core's polarisation at F and O, which VASP finds with a GGA's potential in every method. It leaves out the frozen core's polarisation at Al. The calculation is scalar-relativistic, with no spin–orbit coupling, and so has no g shift and no orbital term. It has no vibrations either. Nuclear spins, moments and abundances are from EasySpin's table, after Stone (IAEA INDC(NDS)-0658 and 0650).", "lab_check": "For nuclei other than transition-metal guests' own, the method passed its check against 73 measured couplings of 45 centres: HSE06's median error in a coupling's size was 7%, with 65 within 30%. DD-PBE0's was 7%, r²SCAN's 10% and PBEsol's 19%. HSE06's median error in 16 measured quadrupole couplings' sizes was 8%, and 58 of 71 centres had the point group of their source's model. Signs weren't checked, and many of the measured values were read from abstracts or from others' tables. Another 8 measured centres have no finished calculation.", "known_error": "In tests in HSE06 on a few centres, the largest coupling of the atom with the most spin changed by up to 7% in a cell twice as large (5 centres, in SiC, AlN, Si₃N₄ and HfO₂), by up to 3% with a higher cutoff and finer grids (9 centres), and by under 1% when relaxed further (10). In the first two of those tests, weaker couplings changed by up to 11% and 6%. All of those were at the Γ point. For five more centres in smaller cells of InGaZnO₄, In₂O₃ and ZnO, three of them at a mean-value point, the higher cutoff and finer grids changed none by over 4%. In narrower gaps the spin reaches further, and the errors are larger: for Se⁺ in Si, in PBEsol, 512 sites on a mesh changed the nearest Si's coupling by about 20%, and a weaker one by over a factor of two. Each PAW file was tested on a few small radicals or free ions, against all-electron X2C in PySCF in the same functional, with the coupling's operator by our own code. Each isotope below has VASP's error in a for the worst test with s-like spin, and for the worst with pure p or d spin, whose a comes from polarisation alone, where there was such a test. Those errors are percentages of the all-electron HSE06 value, and a positive one lies on the side away from zero. With p or d spin, much of r²SCAN's and PBEsol's difference from HSE06 in a is this error in the core's treatment, so b and the atoms' spins compare the functionals more fairly. The field gradients weren't tested in that way. Quadrupole couplings of B, Zn, Ga, Ge and In may be somewhat off. Searching 61 defects again, with three times the random moves, found a lower state at 7 of their 183 stable charges (4%).", "definitions": "Couplings are for H = S·A·I, with the state's whole spin S, and include the sign of the isotope's magnetic moment. The isotropic part a is the contact term. The axial part b is half of the dipolar principal value of largest size, so an axial tensor has a + 2b along its axis and a − b across it. At g = 2, 28.0 MHz splits a line by 1 mT. Vzz is the electric field gradient's principal value of largest size, and η is |Vxx − Vyy|/|Vzz|. In the methods other than HSE06, b and Vzz are from the principal values whose axes lie nearest to HSE06's. An atom's spin is the net spin, in electrons, of all the space that is nearer to it than to any other atom, so a vacancy's is shared among its neighbours. The parts by angular momentum are those within its PAW sphere, which misses much of a diffuse orbital and can take in some of a neighbour's. Places are in Å from the defect's middle. They and the axes are in the Cartesian frame of the primitive cell below. A small v is a vacancy.", "notes": ["In the search this charge was never the lowest, at any Fermi level in the gap, so it would be seen only out of equilibrium, as after light or irradiation.", "The quadrupole coupling of Al may be somewhat too small, through its PAW file."], "structure_in_HSE06": {"in_words": "One F lies 0.58 Å from a 4-fold site of O, with 2 Al at 1.78 Å.", "atoms_as_element_x_y_z_spin": ["F 0.00 0.00 0.00 0.17", "Al -1.48 0.35 0.93 0.01", "Al 1.05 -1.11 -0.91 0.01", "O -2.15 -1.14 0.04 0.00", "O 0.09 -2.44 -0.02 0.00", "O -0.43 -1.04 -2.20 0.00", "O -0.67 -0.90 2.21 0.00", "Al 1.10 1.82 -1.30 0.21", "Al 1.05 1.85 1.33 0.21"]}, "spin_on_all_atoms_by_element": {"HSE06": {"Al": 0.5, "F": 0.17, "O": 0.34}, "DD-PBE0": {"Al": 0.5, "F": 0.17, "O": 0.33}, "r²SCAN": {"Al": 0.5, "F": 0.16, "O": 0.34}, "PBEsol": {"Al": 0.48, "F": 0.14, "O": 0.38}}, "isotopes": {"¹⁹F": {"I": "1/2", "γ/2π_MHz/T": 40.078, "natural_abundance_percent": 100.0, "tests_on_radicals": {"with s-like spin": {"all_electron_a_in_HSE06_MHz": 999, "VASP's_error_percent": {"HSE06": -1, "r²SCAN": 7, "PBEsol": 0}}, "with pure p spin": {"all_electron_a_in_HSE06_MHz": 153, "VASP's_error_percent": {"HSE06": 32, "r²SCAN": 205, "PBEsol": 59}}, "VASP's_error_in_b_in_HSE06_percent": 1}}, "²⁷Al": {"I": "5/2", "γ/2π_MHz/T": 11.103, "Q_barn": 0.1466, "natural_abundance_percent": 100.0, "tests_on_radicals": {"with s-like spin": {"all_electron_a_in_HSE06_MHz": 640, "VASP's_error_percent": {"HSE06": -1, "r²SCAN": -5, "PBEsol": 0}}, "with pure p spin": {"all_electron_a_in_HSE06_MHz": -118, "VASP's_error_percent": {"HSE06": 4, "r²SCAN": 11, "PBEsol": -4}}, "VASP's_error_in_b_in_HSE06_percent": 0}}, "¹⁷O": {"I": "5/2", "γ/2π_MHz/T": -5.774, "Q_barn": -0.0256, "natural_abundance_percent": 0.038, "tests_on_radicals": {"with s-like spin": {"all_electron_a_in_HSE06_MHz": -275, "VASP's_error_percent": {"HSE06": 3, "r²SCAN": 15, "PBEsol": 6}}, "with pure p spin": {"all_electron_a_in_HSE06_MHz": -58.8, "VASP's_error_percent": {"HSE06": 5, "r²SCAN": 69, "PBEsol": 19}}, "VASP's_error_in_b_in_HSE06_percent": 2}}}, "about_the_shells": "No symmetry was imposed on the runs. The approximate point group has those of the crystal's operations that keep the nearby atoms within 0.07 Å (0.2 Å in a flexible network, if its bonds match), and the main spins and their couplings within 15%, in HSE06 or on a mesh if one was run. Spins and tensors are averaged over it, since the supercell and its k-point often have less symmetry than the defect. Where they split like nuclei by more than that, the group found is too low. A shell is the nuclei of one element that lie about as far from the defect's middle and whose principal values match within about 5% of the largest, by symmetry or by chance. Its values are their mean, and its place, neighbours and axis are those of one of them. Only the defect's own atoms, those with the most spin and the most strongly coupled are given, and none that lies nearly as close to the defect's image in the next cell. The values are for one frozen structure, whose spin can be gathered on fewer atoms than ESR finds. A real centre that hops or tunnels between like distortions shows their average, and one on another of the host's sites may differ.", "approximate_point_group": "C2", "shells": [{"nucleus": "¹⁹F", "count": 1, "role": "the defect's own", "place_Å": "0.00 0.00 0.00", "from_the_nearest_atom_with_the_most_spin_Å": 2.5, "neighbours": "2 Al at 1.78 Å", "spin_on_each_atom": {"HSE06": 0.167, "DD-PBE0": 0.171, "r²SCAN": 0.163, "PBEsol": 0.145}, "spin_in_its_sphere_in_HSE06": {"s": 0.02, "p": 0.046}, "isotropic_a_MHz": {"HSE06": 2107, "DD-PBE0": 2144, "r²SCAN": 2063, "PBEsol": 1898}, "core's_part_of_a_in_HSE06_MHz": -43.8, "axial_b_MHz": {"HSE06": 128, "DD-PBE0": 133, "r²SCAN": 128, "PBEsol": 108}, "principal_values_in_HSE06_MHz": [2363, 1982, 1975], "axis_of_b_in_HSE06": "0.50 0.87 0.00"}, {"nucleus": "²⁷Al", "count": 2, "role": "the one with the most spin in HSE06", "place_Å": "1.10 1.82 -1.30", "neighbours": "5 O at 1.82 to 2.02 Å", "spin_on_each_atom": {"HSE06": 0.212, "DD-PBE0": 0.218, "r²SCAN": 0.211, "PBEsol": 0.176}, "spin_in_its_sphere_in_HSE06": {"s": 0.061, "p": 0.051, "d": 0.015}, "isotropic_a_MHz": {"HSE06": 591, "DD-PBE0": 596, "r²SCAN": 580, "PBEsol": 528}, "axial_b_MHz": {"HSE06": 22.8, "DD-PBE0": 23.7, "r²SCAN": 22.7, "PBEsol": 17.7}, "principal_values_in_HSE06_MHz": [637, 569, 568], "axis_of_b_in_HSE06": "-0.35 -0.52 0.78", "quadrupole_coupling_eQVzz/h_MHz": {"HSE06": -5.07, "DD-PBE0": -5.48, "r²SCAN": -5.17, "PBEsol": -3.06}, "η_in_HSE06": 0.28}, {"nucleus": "¹⁷O", "count": 2, "place_Å": "2.59 1.83 0.01", "from_the_nearest_atom_with_the_most_spin_Å": 1.99, "neighbours": "4 Al at 1.82 to 2.03 Å", "spin_on_each_atom": {"HSE06": 0.089, "DD-PBE0": 0.091, "r²SCAN": 0.088, "PBEsol": 0.077}, "spin_in_its_sphere_in_HSE06": {"s": 0.016, "p": 0.043}, "isotropic_a_MHz": {"HSE06": -156, "DD-PBE0": -157, "r²SCAN": -158, "PBEsol": -143}, "core's_part_of_a_in_HSE06_MHz": 5.21, "axial_b_MHz": {"HSE06": -9.87, "DD-PBE0": -10.3, "r²SCAN": -9.8, "PBEsol": -8.0}, "principal_values_in_HSE06_MHz": [-176, -146, -146], "axis_of_b_in_HSE06": "0.94 0.34 0.04", "quadrupole_coupling_eQVzz/h_MHz": {"HSE06": 2.12, "DD-PBE0": 2.09, "r²SCAN": 2.05, "PBEsol": 2.16}, "η_in_HSE06": 0.77}, {"nucleus": "¹⁷O", "count": 2, "place_Å": "1.75 0.26 -2.14", "from_the_nearest_atom_with_the_most_spin_Å": 1.89, "neighbours": "4 Al at 1.87 to 1.99 Å", "spin_on_each_atom": {"HSE06": 0.023, "DD-PBE0": 0.023, "r²SCAN": 0.022, "PBEsol": 0.022}, "spin_in_its_sphere_in_HSE06": {"s": 0.005, "p": 0.01}, "isotropic_a_MHz": {"HSE06": -52.3, "DD-PBE0": -50.1, "r²SCAN": -51.7, "PBEsol": -59.1}, "core's_part_of_a_in_HSE06_MHz": 0.79, "axial_b_MHz": {"HSE06": -2.47, "DD-PBE0": -2.56, "r²SCAN": -2.4, "PBEsol": -2.04}, "principal_values_in_HSE06_MHz": [-57.2, -49.9, -49.8], "axis_of_b_in_HSE06": "-0.43 0.38 0.82", "quadrupole_coupling_eQVzz/h_MHz": {"HSE06": 2.77, "DD-PBE0": 2.76, "r²SCAN": 2.69, "PBEsol": 2.67}, "η_in_HSE06": 0.36}, {"nucleus": "¹⁷O", "count": 2, "place_Å": "-0.60 1.87 -2.13", "from_the_nearest_atom_with_the_most_spin_Å": 1.89, "neighbours": "4 Al at 1.86 to 1.99 Å", "spin_on_each_atom": {"HSE06": 0.019, "DD-PBE0": 0.019, "r²SCAN": 0.018, "PBEsol": 0.019}, "spin_in_its_sphere_in_HSE06": {"s": 0.004, "p": 0.007}, "isotropic_a_MHz": {"HSE06": -41.1, "DD-PBE0": -39.2, "r²SCAN": -41.0, "PBEsol": -47.8}, "core's_part_of_a_in_HSE06_MHz": 0.59, "axial_b_MHz": {"HSE06": -1.97, "DD-PBE0": -2.05, "r²SCAN": -1.95, "PBEsol": -1.63}, "principal_values_in_HSE06_MHz": [-45.0, -39.1, -39.1], "axis_of_b_in_HSE06": "0.58 -0.31 0.76", "quadrupole_coupling_eQVzz/h_MHz": {"HSE06": 2.39, "DD-PBE0": 2.38, "r²SCAN": 2.28, "PBEsol": 2.28}, "η_in_HSE06": 0.57}, {"nucleus": "²⁷Al", "count": 2, "place_Å": "3.46 3.18 -0.83", "from_the_nearest_atom_with_the_most_spin_Å": 2.76, "neighbours": "6 O at 1.82 to 1.99 Å", "spin_on_each_atom": {"HSE06": 0.009, "DD-PBE0": 0.008, "r²SCAN": 0.009, "PBEsol": 0.01}, "spin_in_its_sphere_in_HSE06": {"s": 0.004, "p": 0.003, "d": 0.001}, "isotropic_a_MHz": {"HSE06": 36.9, "DD-PBE0": 33.6, "r²SCAN": 39.8, "PBEsol": 48.4}, "axial_b_MHz": {"HSE06": 1.41, "DD-PBE0": 1.43, "r²SCAN": 1.39, "PBEsol": 1.17}, "principal_values_in_HSE06_MHz": [39.7, 35.7, 35.3], "axis_of_b_in_HSE06": "0.21 0.77 -0.61", "quadrupole_coupling_eQVzz/h_MHz": {"HSE06": -3.64, "DD-PBE0": -3.72, "r²SCAN": -3.43, "PBEsol": -3.17}, "η_in_HSE06": 0.84}, {"nucleus": "²⁷Al", "count": 2, "place_Å": "1.05 -1.11 -0.91", "from_the_nearest_atom_with_the_most_spin_Å": 2.96, "neighbours": "1 F at 1.78 Å and 5 O at 1.85 to 1.97 Å", "spin_on_each_atom": {"HSE06": 0.009, "DD-PBE0": 0.009, "r²SCAN": 0.008, "PBEsol": 0.011}, "spin_in_its_sphere_in_HSE06": {"s": 0.002, "p": 0.002}, "isotropic_a_MHz": {"HSE06": 24.2, "DD-PBE0": 20.9, "r²SCAN": 23.7, "PBEsol": 37.6}, "axial_b_MHz": {"HSE06": 1.69, "DD-PBE0": 1.7, "r²SCAN": 1.49, "PBEsol": 1.54}, "principal_values_in_HSE06_MHz": [27.6, 22.6, 22.3], "axis_of_b_in_HSE06": "-0.26 0.85 0.45", "quadrupole_coupling_eQVzz/h_MHz": {"HSE06": -2.83, "DD-PBE0": -2.86, "r²SCAN": -2.68, "PBEsol": -2.73}, "η_in_HSE06": 0.67}, {"nucleus": "²⁷Al", "count": 2, "place_Å": "3.40 0.39 3.49", "from_the_nearest_atom_with_the_most_spin_Å": 3.51, "neighbours": "6 O at 1.86 to 1.99 Å", "spin_on_each_atom": {"HSE06": 0.004, "DD-PBE0": 0.003, "r²SCAN": 0.004, "PBEsol": 0.005}, "spin_in_its_sphere_in_HSE06": {"s": 0.002, "p": 0.001}, "isotropic_a_MHz": {"HSE06": 18.6, "DD-PBE0": 16.1, "r²SCAN": 20.3, "PBEsol": 29.5}, "axial_b_MHz": {"HSE06": 0.6, "DD-PBE0": 0.6, "r²SCAN": 0.58, "PBEsol": 0.53}, "principal_values_in_HSE06_MHz": [19.8, 18.0, 17.9], "axis_of_b_in_HSE06": "0.70 -0.06 0.72", "quadrupole_coupling_eQVzz/h_MHz": {"HSE06": 2.07, "DD-PBE0": 2.09, "r²SCAN": 1.97, "PBEsol": 2.02}, "η_in_HSE06": 0.33}], "agreement_between_methods": {"about": "Each is against HSE06. The overlap is 1 − Σ|s − s′|/Σ(|s| + |s′|) over all atoms, and is 1 where their spins are the same. The counts and the mean are over the shells above that have a principal value of 5 MHz or more in HSE06, and the mean is of the changes' sizes, in the principal value whose axis lies nearest to that of HSE06's largest.", "DD-PBE0": {"overlap_of_the_atoms'_spins": 0.98, "shells_with_the_same_sign_of_a": "8 of 8", "same_strongest_shell": true, "mean_change_in_the_largest_principal_value_percent": 5}, "r²SCAN": {"overlap_of_the_atoms'_spins": 0.98, "shells_with_the_same_sign_of_a": "8 of 8", "same_strongest_shell": true, "mean_change_in_the_largest_principal_value_percent": 3}, "PBEsol": {"overlap_of_the_atoms'_spins": 0.88, "shells_with_the_same_sign_of_a": "8 of 8", "same_strongest_shell": true, "mean_change_in_the_largest_principal_value_percent": 23}}, "host_crystal": {"space_group": "R-3c", "primitive_cell_Å": ["-4.7596 0.0000 0.0000", "2.3798 -4.1219 0.0000", "-2.3798 1.3740 4.3321"], "supercell_matrix": [[-2, -3, -1], [0, 2, -1], [3, 0, -1]], "nearest_image_Å": 12.7}, "run_times": ["a rough start in PBEsol or PBEsol+U, an HSE06 relaxation, and the couplings in HSE06 and then in the three other methods, in VASP (190 atoms): 4,718 s on 16 vCPUs (AMD EPYC)."]}